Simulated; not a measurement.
{"formula": "LaMg4Al2", "space_group": "Cmmm", "property": "Bader charges", "method": {"name": "r²SCAN, with Bader's analysis of the density", "program": "our DFT code", "known_error": "In our tests on over 100 crystals, our DFT code's and VASP's mean charges of an element differed by 0.01 e in the median, and by about 0.3 e at most, in perchlorates, where our DFT code's match a calculation with all the electrons."}, "notes": ["Sites are numbered by element in the order of the structure's list, and are given only where an element's atoms differ by 0.05 e or more.", "A Bader charge is not an oxidation state: in a salt it's usually smaller, and in an alloy it also counts how the atoms share the space.", "Our own script averages the atoms' charges, and gives any maximum of the density on a bond between two like atoms of a non-metal or metalloid to those atoms.", "Electrons between the atoms, as in an electride, count as an atom's unless the density has a maximum there."], "structure": {"cell": {"a": 4.498, "b": 16.435, "c": 4.499}, "sites": [["La", "2a", 0, 0, 0], ["Mg", "4i", 0, 0.3185, 0], ["Mg", "4j", 0, 0.1809, 0.5], ["Al", "4j", 0, 0.4229, 0.5]], "relaxed_in": "r²SCAN", "starting_structure": "a calculated one from the Alexandria database"}, "values": {"mean_charges_e": {"La": 1.34, "Mg": 0.83, "Al": -2.34}, "charges_of_unlike_sites_e": {"Mg1": 0.66, "Mg2": 1.01}, "mean_basin_volumes_Å3": {"La": 26.2, "Mg": 14.2, "Al": 41.6}}, "ground_state": {"method": "r²SCAN", "program": "our DFT code", "energy_above_hull_meV_per_atom": 24, "magnetic_order": "none"}, "run_times": {"this_property": ["Our DFT code, r²SCAN single point with Bader charges (7 atoms, 540 k-points): 21 s on 4 vCPUs (AMD EPYC)."]}}